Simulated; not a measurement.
{"formula": "Bi2FeCrO6", "space_group": "R3", "property": "spontaneous polarisation and its reversal", "method": {"name": "r²SCAN+U (U = 2.5 eV on Fe and 1 eV on Cr), by the Berry phase along a path from a relaxed non-polar structure, at 0 K", "program": "The DFT code, with our own scripts for that structure, the path, the branch and the barrier", "known_error": "In our tests on 22 ferroelectric phases, the polarisation at 0 K was typically 28% from the one measured at finite temperature and usually too high, by half or more in all five with barriers under 5 meV per atom. At worst it was 6.6 times the measured one in SrBi₂Ta₂O₉ and 3.5 times in Sn₂P₂S₆, or 1.9 and 2.3 times other published values, which we took up only after seeing those misses. No measurement tests the barrier or the field."}, "notes": ["The polarisation is the change from the reference, a non-polar structure halfway to the reversed crystal, on the one branch that the Berry phase follows over 10 points of a path from there to the crystal, which are interpolated and not relaxed. It is the charge that this route carries, and one that moves other atoms, or turns whole molecules, can give another size or the opposite sign.", "The reference was relaxed with its symmetry held, and is given with its own axes, origin and order of sites.", "The shifts of the crystal's sites run from the reference to the crystal, and are measured from the mean of the O atoms.", "The ideal field comes from the path's steepest slope of the energy against the polarisation, with the whole crystal turning over at once. Real crystals switch at far lower fields, by moving the walls between domains, if they don't break down first.", "References were sought only in the crystal's primitive cell. An antipolar order that needs a larger cell wasn't tried, and could lie far lower, even below the crystal.", "Where a cation has a lone pair, as Pb, Bi and Sn can, r²SCAN can greatly overstate the polar distortion, as it did in PbTiO₃ and Sn₂P₂S₆.", "The values leave out spin–orbit coupling.", "The remaining notes are on the crystal's structure and ground state.", "In our tests on oxides, the gap in r²SCAN with a U missed measured ones by 0.5 eV on average, and was about as often too wide as too narrow.", "r²SCAN+U can choose the wrong magnetic order, or give one to a crystal that really has none."], "caution": "Some of these results are doubtful; see the notes after them.", "structure": {"cell": {"a": 5.555, "c": 13.759}, "sites": [["Bi", "3a", 0, 0, 0], ["Bi", "3a", 0, 0, 0.4966], ["Fe", "3a", 0, 0, 0.223], ["Cr", "3a", 0, 0, 0.7167], ["O", "9b", 0.1052, 0.3488, 0.787], ["O", "9b", 0.1108, 0.7569, 0.2891]], "relaxed_in": "r²SCAN+U (U = 2.5 eV on Fe and 1 eV on Cr)", "starting_structure": "a calculated one from the Materials Project"}, "values": {"spontaneous_polarisation_μC_per_cm2": 92.5, "switching_barrier_upper_bound_meV_per_atom": 57.2, "polar_well_depth_upper_bound_meV_per_atom": 30.3, "ideal_switching_field_upper_bound_MV_per_cm": 25.4, "its_components_along_the_axes_μC_per_cm2": {"c": 92.5}, "quanta_between_branches_μC_per_cm2": {"c": 180}, "shifts_along_the_polarisation_Å": {"Bi1": 0.29, "Bi2": 0.91, "Fe": 0.25, "Cr": 0.16, "O1": 0.12, "O2": -0.12}, "reference_band_gap_eV": 1.82, "reference_energy_above_the_crystal_meV_per_atom": 30.3, "reference_structure": {"space_group": "R-3", "cell": {"a": 5.572, "c": 13.569}, "sites": [["Bi", "6c", 0, 0, 0.2259], ["Fe", "3a", 0, 0, 0], ["Cr", "3b", 0, 0, 0.5], ["O", "18f", 0.0162, 0.4353, 0.7596]]}}, "measured": ["Measured on Bi2FeCrO6 (phase not stated): spontaneous polarisation 60 μC/cm² (film, along [001], 77 K)."], "ground_state": {"method": "r²SCAN+U", "program": "dft", "energy_above_hull_meV_per_atom": 20, "magnetic_order": "ferrimagnetic"}, "notes_on_the_results": {"notes": ["The path has a hump, 48% of the way from the crystal to the reference. It may be far smaller or absent on a better path, and another route could be easier. Without the hump, the barrier would be the reference's own height.", "The path has a gap at every point that was calculated.", "Another reference, in space group R-3m, lies 93.4 meV per atom above the crystal. Its unrelaxed path's barrier is 139 meV per atom. It gives the same polarisation."]}, "run_times": {"this_property": ["r²SCAN+U relaxation, 2 runs (10 atoms, 4×4×4 k-mesh, spin-polarised): 32 s (8 steps) and 35 s (9 steps) on 4 vCPUs.", "r²SCAN+U single point, 2 runs (10 atoms, 7×7×7 k-mesh, spin-polarised): 26 to 32 s each on 4 vCPUs (AMD EPYC).", "r²SCAN+U single point with band energies, 4 runs (10 atoms, 7×7×7 k-mesh, spin-polarised): from 9 s (bands at 64 k-points) to 13 s (bands at 92 k-points) on 16 vCPUs (AMD EPYC), summing to 45 s.", "r²SCAN+U single point with band energies, 2 runs (10 atoms, 7×7×7 k-mesh, spin-polarised): 19 s (bands at 17 k-points) and 21 s (bands at 19 k-points) on 4 vCPUs (AMD EPYC).", "r²SCAN+U single point with Berry-phase polarisation, 21 runs (10 atoms, 6×6×6 k-mesh, spin-polarised): 12 to 49 s each on 4 vCPUs, summing to 6.7 min.", "Together these used 50 vCPU-minutes."]}}